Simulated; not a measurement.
{"film": "RuAl", "face": "RuAl(100)", "precursor": "Ru(acac)2(CO)2", "co_reactants": ["AlH3(N(CH3)3)"], "abbreviations": {"Hacac": "acetylacetone (enol), C5H8O2", "acac": "acetylacetonate, C5H7O2"}, "about": "A calculated cycle of thermal atomic layer deposition (ALD), in growth on one face of the film itself, so it says nothing of nucleation on another material. Its values are calculated, and use a measurement only where they say so. The precursor and the process may never have been tried, and volatility wasn't calculated. * marks an adsorbed species, (g) a gas and (s) a solid. Formulas show which atoms are joined, and no multiple bonds.", "caveat": "In rev-vdW-DF2's tests of this slab with Cl, CO and an adatom, a finer k-mesh than the energies' moved an energy of adsorption by up to 0.02 eV (0.9%), a wider cell (where the site was the same) by 0.02 eV (0.9%), and more held layers by 0.02 eV (1.2%), where the percentages are of those energies' mean size.", "series": ["Thermal ALD on RuAl(100) with AlH3(N(CH3)3), in which the metal's precursor changes", "Thermal ALD on RuAl(100) from Ru(acac)2(CO)2, in which the co-reactant changes", "Thermal ALD from Ru(acac)2(CO)2 and AlH3(N(CH3)3), in which the film or its face changes"], "conditions": "Ru(acac)2(CO)2 at 10 Pa for 2 s, then AlH3(N(CH3)3) at 100 Pa for 10 s, each followed by 5 s in vacuum.", "method": {"slab": "The slab was cut from the crystal at rev-vdW-DF2's lattice (a = 2.993 Å), and is 8.8 Å thick, with its lowest 57% of atoms held and Al outermost. In rev-vdW-DF2 it had the lowest surface energy of 8 endings of 5 low-index faces that aren't polar, each in its smallest cell, at chemical potentials midway between those of the film's equilibria with its two neighbouring solids.", "dft": "Plane-wave PAW DFT in our DFT code. Each adsorbed fragment and each step was calculated alone on a slab about 11 to 14 Å wide. Learned potentials proposed poses and paths, and rev-vdW-DF2 gave the structures and the adsorbates' harmonic vibrations. r²SCAN+rVV10, optB88-vdW and RPBE are single points on those. optB88-vdW is close kin to rev-vdW-DF2, so their agreement shows little. RPBE has no dispersion, and can leave a molecule unbound on those structures, which acts as a false barrier to its landing, so its kinetics means little for bulky precursors.", "network": "The steps were listed by rule: the loss of each ligand, the scissions of small fragments, chosen transfers of H and of ligands, and the ways to volatile products. A step outside that list may be faster. A metal complex or silane that any of our cycles doses is taken only in the pose in which it lands, even where a step makes it on the face. Some have a form that is lower by 0.2 to about 2 eV, so such a step can be far too slow. A larger ligand breaks down only by the one or two routes that a rough search with the learned potential PET-MAD found easiest, and takes H in one order. That choice matters: for one Ru precursor, adding other cycles' carbon fragments cut the growth 7 to 600 times, and the precursor's own deposition thousands of times. The co-reactant by itself runs on all this cycle's steps, which depend on the precursor's ligands, so its own deposit, and whether growth counts as self-limited, can differ greatly between cycles on one face.", "rates": "Harmonic transition-state theory, on the adsorbates' own modes less a saddle's lowest, with those under 50 cm⁻¹ raised to that, and ideal gases with their full entropy. There's no tunnelling, and equivalent paths count once. Diffusion and a molecule's landing in its adsorbed state are assumed to have no barrier. An atom joins or leaves a solid, with no barrier, as a bare adatom. On a flat face a lone one usually lies well above the solid, so the last ligand may leave more easily at a real step or island. A metal atom can also do so with one of the face's O, as at a kink, and in a further run with one halogen. Either can give etching, which may or may not be real. Where DFT's layers of a compound film's own elements, or of Al or Zn, gather into islands, atoms also pass straight between those and the solids, which can speed etching as well as growth, though a step's values are a lone adatom's. Other atoms first have to leave theirs.", "simulation": "Our own mean-field rate equations, with 15 sites a nm² and nothing fitted to measurements, ran from the clean face for up to 100 cycles. Residues can go on building up for thousands, so even a growth that isn't marked as still changing may later fall, or stop. By-products never return, one with a metal, Si or B but no C or H leaves no faster than its vapour pressure in that functional allows (where it isn't also a reactant, and the calculated solids and 100 Pa of O2 can make it up; RPBE's is often many powers of ten above the others', and can give false etching), and the face keeps its structure. In a cycle, residues stay on top and block the face, and a solid that their chemical potentials favour is only noted. The precursor was also run by itself, on the steps that all its cycles on this face share, and once more with its metal's carbides, nitrides, oxides and phosphides free to grow and one atomic layer of the film within reach. Any carbon of its own can also become graphite, with no barrier, in a third such run, and in no other. In those three its own O, and its N except on a nitride, are crowded as its other fragments are. No other solid has a surface of its own, so the model can miss the growth of an oxide that ends a real window. The cycles ended sooner only where they repeated exactly, or were very slow to integrate. Any others are marked as still changing if their deposit varied by over 5% plus 0.005 atoms a nm² in the last 30, unless they swing. A swing's mean can depend on the time steps. The metal and each calculated compound of the film's two elements can grow, with no barrier to nucleation or to mixing, though a bare metal atom reaches a compound only through its pure solid, and one atomic layer of the earlier film can react in each cycle, or in the whole of a reactant's run by itself. Many windows rest on that depth. Bare foreign adatoms that are under 1e-20 a site name no solid, unless the face also holds islands of them, or bare carbon chains.", "crowding": "A fragment's binding weakens as in DFT's layers of it, or of one with the same two or more atoms other than H, and steeply beyond the densest, which a small cell can make too sharp for a large ligand. Any other, and NH3, is raised by the layer's spreading pressure times its van der Waals footprint, and if it's volatile by at most its binding. Any attraction in DFT's layers is left out, unless single atoms gather into islands. A gas with a calculated vapour pressure counts as volatile above 1e-4 Pa, a sharp switch that can itself start or stop the growth. Only this cycle's own layers lend their curves, so another cycle on this face may crowd the same fragment differently. A molecule that may lie on top of the layer takes almost no room, so one that evaporates slowly can pile up past a layer. A metal complex's saddle is raised as its reactants are, and any other by the mean of its two sides. There are no hydrogen bonds between unlike species, so NH3 and H2O are hindered too much. In 5678 of our rev-vdW-DF2 calculations of a fragment or a saddle in a layer of another, made after this rule was chosen, the mean rise was 0.52 eV, and 0.80 eV by this rule, whose mean error was 0.50 eV (77% of the rises' mean size). 40% of those layers were of O, CO, Cl or F, and 75% on pure metals. A full layer can jam, since a step's products need their whole size in it, which can give a false lack of growth. Growth can be very sensitive to those sizes: making one residue 7% smaller cut one cycle's a hundredfold, and giving fragments that differ only in H their own sizes, in place of one, moved some onsets by over 200 K, in several functionals alike. The model also assumes that H crowds only H, that bare metal atoms crowd only each other, that a co-reactant's own O, N, halogen, Si, B, Al or Zn species crowd only each other (but for O beside a halide or oxide precursor), and that all the rest crowd each other. In DFT's layers those groups do crowd each other. The assumption stands in for a real layer's defects and for reactions on top of it, so the groups' amounts can add up to more than a real face holds. One further run has a single group. Where a layer was calculated in two cells, and its lone fragment binds more strongly in the wider one than in the narrower, that gain is left out, as is any smaller repulsion. Once off its Al, the alane's amine is crowded with the precursor's residues, on its own layer's curve, but is raised by at most its binding."}, "checks_against_measurements": ["This model missed our pass mark against published processes (70% of each outcome right, and temperatures within 50 K, better than guessing their median and 75% in order). So did an earlier version, whose cases guided its changes. It ran at its own doses, on flat faces, and is fitted to no case, but wasn't built blind to any. Growth counted, self-limited or not, at any temperature that the paper tried, unless one foreign solid stayed favoured. The figures are rev-vdW-DF2's. Its new cases are too few for a pass. Of 6 processes that grew the metal, it grew it in 3, but all of those are just old cases with one more dose. In 6 that grew an oxide or a nitride, it grew no metal, but nothing else either. For 7 precursors, its temperatures of decomposition were a mean 219 K from the published ones (42% of the absolute temperature; +162 K with its sign), or 120 K (23%; +40 K) if their carbon can become graphite, against 85 K for guessing their median. Many of the published ones are only upper bounds, and one is disputed. On the old cases, which are no test of the changes, it grew the metal in 19 of the 24 that did (RPBE in 4, and rev-vdW-DF2 in 2 if every adsorbate crowds every other), and wrongly in 3 of the 11 that didn't. It was off by 78 K (16%; +58 K) in 18 lowest reported temperatures of growth, against 47 K for guessing, and by 267 K (50%; +255 K) in 8 of decomposition, or 126 K (24%; +37 K) with graphite, against 86 K. Temperatures outside 50 to 650 °C count as those ends, and without graphite 9 of the 15 precursors didn't decompose below 650 °C. Most of the processes that grew the metal burn the ligands of Ru, Rh or Ir, and none confirms the model's growth from a chloride, or of a silicide or an aluminide.", "Against the tabulated enthalpies of 26 whole reactions of 12 precursors (halides, carbonyls and RuO₄), for each molecule of precursor, the mean absolute error was 1.57 eV (47% of the mean size) in rev-vdW-DF2, 1.59 (47%) in r²SCAN+rVV10, 1.94 (57%) in optB88-vdW and 1.76 (52%) in RPBE. Every one was too far uphill in every method, so the methods' spread doesn't show this error. VASP repeated three of them in all but RPBE, and was a further 0.05 to 0.36 eV uphill (2% to 13% of the error). In rev-vdW-DF2, 93 differences between them of over 0.3 eV (5.1 on average) were 15% off, and 95% had the right sign. So rev-vdW-DF2 missed our pass mark (0.5 eV and 15%). For 3 that burn two precursors' ligands, the mean absolute error was 5.53 eV (8.9% of the mean size) in rev-vdW-DF2, 4.46 (7.1%) in r²SCAN+rVV10, 5.67 (9.1%) in optB88-vdW and 4.88 (7.8%) in RPBE. So rev-vdW-DF2 missed our pass mark (the same).", "Against 15 barriers of small molecules on Ru, Rh, Ir and NiAl, derived from measurements (three are those of functionals that match molecular beams, one of them RPBE), the mean absolute error was 0.41 eV (46% of the mean size) in rev-vdW-DF2, 0.50 (55%) in r²SCAN+rVV10, 0.35 (39%) in optB88-vdW and 0.16 (18%) in RPBE. On average rev-vdW-DF2 put the 7 from the gas 0.56 eV (77%) too low, the 5 splittings on the surface 0.29 eV (31%) too low and the 3 recombinations 0.28 eV (22%) too high. In rev-vdW-DF2, 29 differences between them of over 0.2 eV (0.87 on average) were 58% off, and 86% had the right sign. So rev-vdW-DF2 missed our pass mark (0.2 eV and 25%, with differences under 50% off and 85% right in sign). RPBE met it. Trends between faces are barely tested. No measured case had a halogen, a precursor or a large ligand, or was on Mo or a silicide.", "Against 9 binding energies of H, O and small molecules on Ru, Rh and Ir, derived from measurements, the mean absolute error was 0.33 eV (29% of the mean size) in rev-vdW-DF2, 0.49 (43%) in r²SCAN+rVV10, 0.33 (29%) in optB88-vdW and 0.29 (25%) in RPBE. In rev-vdW-DF2, all of them were too strong. RPBE's error is mostly that of NH₃ and two alkanes, which it binds too weakly or not at all. In rev-vdW-DF2, 7 differences between them of over 0.2 eV (0.61 on average) were 25% off, and 100% had the right sign. So rev-vdW-DF2 missed our pass mark (0.2 eV and 25%, with differences under 50% off and 85% right in sign). Trends between faces are barely tested. No measured case had a halogen, a precursor or a large ligand, or was on Mo or a compound."], "this_network": {"fragments": 105, "steps": {"with a saddle": 155, "with no saddle on their lowest proposed path": 5, "with an estimated top": 3}, "layers": 20}, "how_steps_are_given": "Each functional's list is the reaction energy and the barrier (electronic, in eV), and log10 of the rate constant per second at 200, 300 and 400 °C. All are for the bare face, and count from reactants that lie apart, so crowding changes them. A rate is the constant times each reactant's coverage, and a landing's is for one site at its dose's pressure. The bonds and the prefactor are rev-vdW-DF2's, and the prefactor goes with the electronic barrier at 300 °C. The lists of fastest steps rank only scissions, chosen transfers and desorption, and not additions or most other reverse steps, which may be faster.", "cycle": {"simulation": "rev-vdW-DF2's at 400 °C", "outcome": "the cycles deposit an excess of the co-reactant's metal, off the film's composition, with solid Al2O3 favoured; the co-reactant by itself, from the clean face, goes on depositing its own metal", "its last cycle's balance for each Ru atom, to two figures, without traces but with side reactions, which an endless supply of gas can make huge": "Ru(acac)2(CO)2(g) + 2.1e+06 AlH3(N(CH3)3)(g) → 0.11 Ru4Al13(s) + 0.57 RuAl6(s) + 610000 Al(s) + 0.59 AlH2(acac)(g) + 1.5e+06 AlH3(g) + 0.35 CH3CCC(CH3)O(g) + 2.1e+06 N(CH3)3(g) + 0.24 CH2CCHCCH(g) + 0.2 CH3CHO(g) + 0.81 CH3CCH(g) + 0.13 C2H4(g) + 0.48 C2H2(g) + 1.4 CO(g) + 910000 H2(g) + 0.56 CH4(g) + 2.8 H2O(g)", "route": "One closed route along that cycle's net flows, for one unit of RuAl6. Others run beside it, so its net reaction needn't be the balance.", "net": {"reaction": "Ru(acac)2(CO)2(g) + 8 AlH3(N(CH3)3)(g) → RuAl6(s) + 2 AlH2(acac)(g) + 8 N(CH3)3(g) + 2 CO(g) + 10 H2(g)", "electronic energy, and free energy at 200, 300 and 400 °C with each gas at 1 bar, in eV": {"rev-vdW-DF2": [-2.5, -11.0, -12.62, -14.26], "r²SCAN+rVV10": [-2.33, -10.82, -12.44, -14.08], "optB88-vdW": [-1.27, -9.76, -11.39, -13.02], "RPBE": [-4.53, -13.02, -14.64, -16.28]}, "agreement": "The functionals agree on the sign at 300 °C, where they differ by up to 3.25 eV, or 25% of its mean size.", "by_other_methods": {"about": "Enthalpy at 298 K, partly from measurement. The gases and the solid's free atoms are in each method, in Gaussians, with rev-vdW-DF2's vibrations. The atoms condense by their elements' measured enthalpies of sublimation (CRC Handbook, 2000), and a compound forms from its elements in rev-vdW-DF2. It has no spin–orbit coupling, whose lowering of a heavy atom would put deposition further downhill. No rate or simulation uses it. Against the tabulated enthalpies of 12 reductions of gaseous halides and oxides by H₂, the mean absolute error was 0.46 eV (20% of the mean size) in ωB97M-V, 0.55 (23%) in ωB97M(2) and 0.35 (15%) in CCSD(T). So ωB97M-V missed our pass mark (0.5 eV and 15%). On the 26 reactions by which the slabs' methods were checked, the mean absolute error was 0.72 eV (21% of the mean size) in ωB97M-V, 0.85 (25%) in ωB97M(2) and 0.32 (9.4%) in CCSD(T). On the 3 that burn ligands, the mean absolute error was 1.68 eV (2.7% of the mean size) in ωB97M-V, 1.68 (2.7%) in ωB97M(2) and 0.32 (2.1%) in CCSD(T) (on the 1 that gave a value). No scored case had Rh or Ir.", "enthalpy_at_25_°C_eV": {"CCSD(T)": -2.75, "ωB97M-V": -2.8, "ωB97M(2)": -2.02}}}, "doses": [{"dose": "Ru(acac)2(CO)2", "sum": "2 Al(s) + Ru(acac)2(CO)2(g) → 2 Al(acac)* + Ru(CO)2*", "steps": [{"step": "Ru(acac)2(CO)2(g) → Ru(acac)2(CO)2*", "rev-vdW-DF2": [-4.51, 0.0, 3.6, 3.6, 3.6], "r²SCAN+rVV10": [-4.46, 0.0, 3.6, 3.6, 3.6], "optB88-vdW": [-4.86, 0.0, 3.6, 3.6, 3.6], "RPBE": [-2.2, 0.0, 3.6, 3.6, 3.6]}, {"step": "Ru(acac)2(CO)2* → Ru(acac)(CO)2* + acac*", "note": "In DFT further bonds parted beyond its top.", "rev-vdW-DF2": [-1.61, 0.81, 4.2, 5.6, 6.7], "r²SCAN+rVV10": [-1.42, 0.92, 3.0, 4.7, 5.9], "optB88-vdW": [-1.5, 0.78, 4.5, 5.9, 6.9], "RPBE": [-1.65, 0.81, 4.1, 5.6, 6.7], "bonds_at_the_saddle": "Ru–C 3.40 Å", "log10_prefactor": 12.8}, {"step": "Ru(acac)(CO)2* → Ru(CO)2* + acac*", "rev-vdW-DF2": [-0.17, 0.27, 10.9, 11.5, 11.8], "r²SCAN+rVV10": [0.15, 0.44, 9.2, 10.0, 10.5], "optB88-vdW": [-0.24, 0.24, 11.3, 11.7, 12.1], "RPBE": [-0.36, 0.02, 13.0, 13.1, 13.1], "bonds_at_the_saddle": "Ru–O 3.37 Å", "log10_prefactor": 13.8}, {"step": "Al(s) → Al*", "times": "2", "reaction_energy_eV": {"rev-vdW-DF2": 0.77, "r²SCAN+rVV10": 1.05, "optB88-vdW": 0.68, "RPBE": 0.73}}, {"step": "Al* + acac* → Al(acac)*", "times": "2", "rev-vdW-DF2": [-1.0, 0.28, 10.8, 11.4, 11.9], "r²SCAN+rVV10": [-1.17, 0.16, 12.1, 12.5, 12.8], "optB88-vdW": [-1.02, 0.26, 11.1, 11.6, 12.0], "RPBE": [-0.63, 0.21, 11.6, 12.1, 12.4], "bonds_at_the_saddle": "Al–O 3.37 Å", "log10_prefactor": 13.9}]}, {"dose": "AlH3(N(CH3)3)", "sum": "8 AlH3(N(CH3)3)(g) + 2 Al(acac)* + Ru(CO)2* → RuAl6(s) + 2 Al(s) + 2 AlH2(acac)(g) + 8 N(CH3)3(g) + 2 CO(g) + 10 H2(g)", "steps": [{"step": "AlH3(N(CH3)3)(g) → AlH3(N(CH3)3)*", "times": "8", "rev-vdW-DF2": [-2.11, 0.0, 4.9, 4.9, 4.9], "r²SCAN+rVV10": [-2.33, 0.0, 4.9, 4.9, 4.9], "optB88-vdW": [-2.07, 0.0, 4.9, 4.9, 4.9], "RPBE": [-1.28, 0.0, 4.9, 4.9, 4.9]}, {"step": "AlH3(N(CH3)3)* → AlH3* + N(CH3)3*", "times": "8", "rev-vdW-DF2": [0.11, 0.75, 6.8, 8.1, 9.0], "r²SCAN+rVV10": [0.17, 0.89, 5.4, 6.9, 8.0], "optB88-vdW": [0.09, 0.74, 6.9, 8.2, 9.0], "RPBE": [0.17, 0.61, 8.3, 9.3, 10.0], "bonds_at_the_saddle": "Al–N 4.18 Å", "log10_prefactor": 14.7}, {"step": "N(CH3)3* → N(CH3)3(g)", "times": "8", "rev-vdW-DF2": [0.99, 0.99, 7.2, 8.8, 9.9], "r²SCAN+rVV10": [1.07, 1.07, 6.4, 8.1, 9.3], "optB88-vdW": [1.05, 1.05, 6.6, 8.3, 9.5], "RPBE": [0.17, 0.17, 13.0, 13.1, 13.1], "log10_prefactor": 17.5}, {"step": "Ru(CO)2* → Ru(CO)* + CO*", "rev-vdW-DF2": [1.45, 2.0, -8.7, -5.1, -2.5], "r²SCAN+rVV10": [1.65, 2.22, -11.1, -7.0, -4.2], "optB88-vdW": [1.36, 1.98, -8.6, -5.0, -2.4], "RPBE": [1.35, 2.21, -11.0, -7.0, -4.1], "bonds_at_the_saddle": "Ru–C 3.40 Å", "log10_prefactor": 12.5}, {"step": "AlH3* → AlH2* + H*", "times": "8", "rev-vdW-DF2": [0.36, 0.83, 4.9, 6.3, 7.3], "r²SCAN+rVV10": [0.65, 1.09, 2.2, 4.1, 5.5], "optB88-vdW": [0.33, 0.84, 4.8, 6.3, 7.3], "RPBE": [0.28, 0.8, 5.2, 6.6, 7.6], "bonds_at_the_saddle": "Al–H 3.27 Å", "log10_prefactor": 13.6}, {"step": "AlH2* → AlH* + H*", "times": "8", "rev-vdW-DF2": [0.51, 0.82, 4.4, 5.9, 7.0], "r²SCAN+rVV10": [0.71, 1.06, 1.9, 3.8, 5.2], "optB88-vdW": [0.47, 0.75, 5.2, 6.6, 7.5], "RPBE": [0.43, 0.86, 4.0, 5.6, 6.7], "bonds_at_the_saddle": "Al–H 3.61 Å", "log10_prefactor": 13.1}, {"step": "Ru(CO)* → Ru* + CO*", "rev-vdW-DF2": [1.42, 1.91, -8.1, -4.6, -2.2], "r²SCAN+rVV10": [1.49, 1.99, -9.0, -5.4, -2.8], "optB88-vdW": [1.35, 1.91, -8.1, -4.6, -2.2], "RPBE": [1.37, 2.17, -10.9, -7.0, -4.2], "bonds_at_the_saddle": "Ru–C 3.42 Å", "log10_prefactor": 12.2}, {"step": "AlH* → Al* + H*", "times": "8", "rev-vdW-DF2": [0.35, 0.68, 5.4, 6.7, 7.6], "r²SCAN+rVV10": [0.51, 0.93, 2.8, 4.5, 5.8], "optB88-vdW": [0.31, 0.61, 6.2, 7.3, 8.1], "RPBE": [0.26, 0.7, 5.2, 6.6, 7.5], "bonds_at_the_saddle": "Al–H 3.46 Å", "log10_prefactor": 12.7}, {"step": "Al(acac)* + H* → AlH(acac)*", "times": "2", "rev-vdW-DF2": [-0.65, 0.55, 7.5, 8.5, 9.2], "r²SCAN+rVV10": [-1.07, 0.51, 8.0, 8.9, 9.5], "optB88-vdW": [-0.6, 0.58, 7.2, 8.2, 9.0], "RPBE": [-0.62, 0.59, 7.1, 8.2, 8.9], "bonds_at_the_saddle": "Al–H 4.08 Å", "log10_prefactor": 13.3}, {"step": "AlH(acac)* + H* → AlH2(acac)*", "times": "2", "rev-vdW-DF2": [-0.27, 0.38, 9.4, 10.0, 10.5], "r²SCAN+rVV10": [-0.43, 0.37, 9.5, 10.1, 10.6], "optB88-vdW": [-0.19, 0.39, 9.2, 9.9, 10.4], "RPBE": [-0.21, 0.41, 9.1, 9.8, 10.3], "bonds_at_the_saddle": "Al–H 3.47 Å", "log10_prefactor": 13.4}, {"step": "AlH2(acac)* → AlH2(acac)(g)", "times": "2", "rev-vdW-DF2": [2.93, 2.93, -10.4, -5.0, -1.2], "r²SCAN+rVV10": [3.06, 3.06, -11.8, -6.1, -2.2], "optB88-vdW": [3.0, 3.0, -11.2, -5.6, -1.7], "RPBE": [1.44, 1.44, 5.5, 8.1, 10.0], "log10_prefactor": 20.8}, {"step": "CO* → CO(g)", "times": "2", "rev-vdW-DF2": [0.86, 0.86, 6.8, 8.2, 9.2], "r²SCAN+rVV10": [0.86, 0.86, 6.7, 8.2, 9.1], "optB88-vdW": [0.88, 0.88, 6.6, 8.0, 9.0], "RPBE": [0.59, 0.59, 9.6, 10.5, 11.1], "log10_prefactor": 15.7}, {"step": "2 H* → H2*", "times": "10", "rev-vdW-DF2": [0.34, 1.19, 0.7, 2.8, 4.3], "r²SCAN+rVV10": [0.15, 1.0, 2.8, 4.5, 5.8], "optB88-vdW": [0.44, 1.35, -1.0, 1.4, 3.2], "RPBE": [0.33, 1.31, -0.6, 1.8, 3.5], "bonds_at_the_saddle": "H–H 1.11 Å", "log10_prefactor": 13.3}, {"step": "H2* → H2(g)", "times": "10", "rev-vdW-DF2": [0.05, 0.05, 11.7, 11.7, 11.6], "r²SCAN+rVV10": [0.04, 0.04, 11.8, 11.7, 11.6], "optB88-vdW": [0.06, 0.06, 11.6, 11.6, 11.5], "RPBE": [-0.01, 0.0, 12.3, 12.1, 12.0], "log10_prefactor": 12.1}, {"step": "Ru* → Ru(s)", "reaction_energy_eV": {"rev-vdW-DF2": -1.54, "r²SCAN+rVV10": -1.83, "optB88-vdW": -1.37, "RPBE": -1.11}}, {"step": "1/6 Ru(s) + Al* → 1/6 RuAl6(s)", "times": "6", "reaction_energy_eV": {"rev-vdW-DF2": -1.14, "r²SCAN+rVV10": -1.45, "optB88-vdW": -1.07, "RPBE": -1.1}}, {"step": "Al* → Al(s)", "times": "2", "reaction_energy_eV": {"rev-vdW-DF2": -0.77, "r²SCAN+rVV10": -1.05, "optB88-vdW": -0.68, "RPBE": -0.73}}]}]}, "competing_reactions": {"fastest_steps_of_each_reactant_and_ligand": {"Ru(acac)2(CO)2*": [{"step": "Ru(acac)2(CO)2* → Ru(acac)(CO)2* + acac*", "values": "as above"}, {"step": "Ru(acac)2(CO)2* → Ru(acac)2(CO)* + CO*", "rev-vdW-DF2": [-0.55, 0.93, 3.3, 5.0, 6.2], "r²SCAN+rVV10": [-0.54, 0.96, 3.0, 4.7, 6.0], "optB88-vdW": [-0.55, 0.9, 3.6, 5.2, 6.4], "RPBE": [-0.57, 1.18, 0.6, 2.8, 4.3], "bonds_at_the_saddle": "Ru–C 2.87 Å", "log10_prefactor": 13.1}, {"step": "Ru(acac)2(CO)2* → Ru(CH3C(O)CC(CH3)O)(acac)(CO)2* + H*", "rev-vdW-DF2": [-0.32, 1.28, -0.2, 1.9, 3.4], "r²SCAN+rVV10": [-0.21, 1.38, -1.2, 1.1, 2.7], "optB88-vdW": [-0.29, 1.5, -2.5, 0.0, 1.8], "RPBE": [-0.55, 1.65, -4.1, -1.3, 0.7], "bonds_at_the_saddle": "C–H 1.55 Å", "log10_prefactor": 13.2}, {"step": "Ru(acac)2(CO)2* → Ru(acac)2(CO)2(g)", "rev-vdW-DF2": [4.51, 4.51, -27.6, -19.2, -13.3], "r²SCAN+rVV10": [4.46, 4.46, -27.0, -18.7, -12.9], "optB88-vdW": [4.86, 4.86, -31.3, -22.3, -15.9], "RPBE": [2.2, 2.2, -3.0, 1.1, 4.0], "log10_prefactor": 20.5}], "AlH3(N(CH3)3)*": [{"step": "AlH3(N(CH3)3)* → AlH3* + N(CH3)3*", "values": "as above"}, {"step": "AlH3(N(CH3)3)* → AlH2(N(CH3)3)* + H*", "rev-vdW-DF2": [0.66, 0.88, 4.6, 6.1, 7.2], "r²SCAN+rVV10": [0.79, 1.01, 3.2, 5.0, 6.2], "optB88-vdW": [0.63, 0.86, 4.7, 6.3, 7.3], "RPBE": [0.59, 0.84, 5.0, 6.5, 7.5], "bonds_at_the_saddle": "Al–H 3.76 Å", "log10_prefactor": 13.9}, {"step": "AlH3(N(CH3)3)* → AlH3(N(CH3)3)(g)", "rev-vdW-DF2": [2.11, 2.11, -3.4, 0.4, 3.0], "r²SCAN+rVV10": [2.33, 2.33, -5.8, -1.6, 1.3], "optB88-vdW": [2.07, 2.07, -3.0, 0.7, 3.2], "RPBE": [1.28, 1.28, 5.4, 7.7, 9.2], "log10_prefactor": 18.9}], "acac*": [{"step": "acac* → CH3C(CH)O* + CH3CO*", "rev-vdW-DF2": [0.44, 0.46, 8.3, 9.1, 9.7], "r²SCAN+rVV10": [0.48, 0.48, 8.4, 9.2, 9.8], "optB88-vdW": [0.36, 0.41, 8.8, 9.6, 10.1], "RPBE": [0.0, 0.36, 9.4, 10.0, 10.5], "bonds_at_the_saddle": "C–C 2.15 Å", "log10_prefactor": 13.2}, {"step": "acac* → CH3CCHC(CH3)O* + O*", "rev-vdW-DF2": [-0.13, 0.65, 6.7, 7.9, 8.7], "r²SCAN+rVV10": [0.04, 0.67, 6.5, 7.7, 8.6], "optB88-vdW": [-0.24, 0.58, 7.5, 8.5, 9.3], "RPBE": [-0.19, 0.64, 6.8, 8.0, 8.8], "bonds_at_the_saddle": "C–O 1.93 Å", "log10_prefactor": 13.7}, {"step": "acac* → CH3C(O)CC(CH3)O* + H*", "rev-vdW-DF2": [-0.01, 0.95, 5.5, 7.1, 8.2], "r²SCAN+rVV10": [0.02, 0.82, 6.9, 8.2, 9.2], "optB88-vdW": [-0.07, 1.06, 4.3, 6.1, 7.4], "RPBE": [-0.3, 0.83, 6.8, 8.2, 9.1], "bonds_at_the_saddle": "C–H 1.41 Å", "log10_prefactor": 15.4}], "CO*": [{"step": "CO* → CO(g)", "values": "as above"}, {"step": "CO* → C* + O*", "rev-vdW-DF2": [-0.47, 0.68, 4.5, 5.7, 6.5], "r²SCAN+rVV10": [-0.29, 0.87, 2.5, 4.0, 5.1], "optB88-vdW": [-0.59, 0.61, 5.3, 6.3, 7.0], "RPBE": [-0.27, 1.0, 1.1, 2.9, 4.1], "bonds_at_the_saddle": "C–O 2.13 Å", "log10_prefactor": 11.7}], "N(CH3)3*": [{"step": "N(CH3)3* → N(CH3)3(g)", "values": "as above"}, {"step": "N(CH3)3* → CH3N(CH2)CH3* + H*", "rev-vdW-DF2": [-0.06, 1.38, -0.6, 1.7, 3.3], "r²SCAN+rVV10": [0.17, 1.44, -1.1, 1.3, 3.0], "optB88-vdW": [-0.16, 1.45, -1.3, 1.1, 2.8], "RPBE": [-0.04, 1.52, -2.0, 0.5, 2.3], "bonds_at_the_saddle": "C–H 1.48 Å", "log10_prefactor": 13.9}]}, "the_precursor_alone": {"about": "One dose and purge of the precursor on the clean face at 400 °C, in rev-vdW-DF2's simulation.", "gases_given_off_less_taken_up_per_nm2": {"Ru(acac)2(CO)2(g)": -2.7, "CH3CHCHC(CH3)O(g)": 1.8, "CH3CCH(g)": 1.8, "CH3CHO(g)": 1.1, "CH3CCC(CH3)O(g)": 1.1, "CH2CCHCCH(g)": 0.7, "CO(g)": 0.69}, "left_on_each_nm2": {"O*": 6.8, "Ru(CO)2*": 2.0, "Ru(CO)*": 0.65, "C2*": 0.15}, "one_of_its_routes": "Ru(acac)2(CO)2(g) → Ru(CO)2* + CH3CHCHC(CH3)O(g) + CH3CCC(CH3)O(g) + 2 O*", "steps": [{"step": "Ru(acac)2(CO)2(g) → Ru(acac)2(CO)2*", "values": "as above"}, {"step": "Ru(acac)2(CO)2* → Ru(acac)(CO)2* + acac*", "values": "as above"}, {"step": "Ru(acac)(CO)2* → Ru(CO)2* + acac*", "values": "as above"}, {"step": "acac* → CH3C(O)CC(CH3)O* + H*", "values": "as above"}, {"step": "acac* → CH3CCHC(CH3)O* + O*", "values": "as above"}, {"step": "CH3C(O)CC(CH3)O* → CH3CCC(CH3)O* + O*", "rev-vdW-DF2": [0.4, 1.08, 1.5, 3.4, 4.8], "r²SCAN+rVV10": [0.63, 1.21, 0.1, 2.3, 3.8], "optB88-vdW": [0.28, 1.02, 2.2, 4.0, 5.2], "RPBE": [0.49, 1.41, -2.0, 0.5, 2.3], "bonds_at_the_saddle": "C–O 1.98 Å", "log10_prefactor": 13.0}, {"step": "CH3CCHC(CH3)O* + H* → CH3CHCHC(CH3)O*", "rev-vdW-DF2": [-0.92, 0.45, 8.6, 9.5, 10.1], "r²SCAN+rVV10": [-1.19, 0.26, 10.6, 11.1, 11.5], "optB88-vdW": [-0.85, 0.48, 8.2, 9.2, 9.8], "RPBE": [-0.91, 0.32, 10.0, 10.6, 11.0], "bonds_at_the_saddle": "C–H 1.83 Å", "log10_prefactor": 13.4}, {"step": "CH3CHCHC(CH3)O* → CH3CHCHC(CH3)O(g)", "rev-vdW-DF2": [2.71, 2.71, -9.4, -4.5, -1.0], "r²SCAN+rVV10": [2.69, 2.69, -9.2, -4.3, -0.9], "optB88-vdW": [2.83, 2.83, -10.6, -5.5, -1.9], "RPBE": [1.6, 1.6, 2.4, 5.3, 7.3], "log10_prefactor": 19.4}, {"step": "CH3CCC(CH3)O* → CH3CCC(CH3)O(g)", "rev-vdW-DF2": [2.94, 2.94, -11.6, -6.2, -2.5], "r²SCAN+rVV10": [2.92, 2.92, -11.3, -6.0, -2.3], "optB88-vdW": [3.07, 3.07, -12.9, -7.3, -3.4], "RPBE": [1.91, 1.91, -0.6, 2.9, 5.2], "log10_prefactor": 19.6}]}, "by_thermodynamics": {"about": "Each reactant's most favourable overall reaction by itself or with the film, whatever its rate, among the calculated solids and this network's gases, by rev-vdW-DF2's free energy at 300 °C.", "Ru(acac)2(CO)2": {"reaction": "4 RuAl(s) + Ru(acac)2(CO)2(g) → 2 Al2O3(s) + 5 Ru(s) + 17/2 C(s) + 7/2 CH4(g)", "electronic energy, and free energy at 200, 300 and 400 °C with each gas at 1 bar, in eV": {"rev-vdW-DF2": [-18.55, -19.09, -19.15, -19.19], "r²SCAN+rVV10": [-19.54, -20.08, -20.14, -20.18], "optB88-vdW": [-19.44, -19.98, -20.04, -20.08], "RPBE": [-13.99, -14.53, -14.59, -14.63]}, "agreement": "The functionals agree on the sign at 300 °C, where they differ by up to 5.55 eV, or 30% of its mean size."}, "AlH3(N(CH3)3)": {"reaction": "AlH3(N(CH3)3)(g) → AlN(s) + 3 CH4(g)", "electronic energy, and free energy at 200, 300 and 400 °C with each gas at 1 bar, in eV": {"rev-vdW-DF2": [-4.87, -5.97, -6.21, -6.44], "r²SCAN+rVV10": [-5.29, -6.39, -6.63, -6.86], "optB88-vdW": [-4.94, -6.04, -6.27, -6.5], "RPBE": [-4.98, -6.09, -6.32, -6.55]}, "agreement": "The functionals agree on the sign at 300 °C, where they differ by up to 0.42 eV, or 7% of its mean size."}}, "decomposition_in_the_gas": {"method": "Single points in Gaussian bases in our DFT code, on PBE0-D3(BJ) structures, for the single steps that a search with the learned potential OrbMol-v2 found likeliest. Saddles have transition-state theory's rates, and bonds that break without one a ceiling, from rejoining at every collision. The rates are for 10 Pa of the vapour in 100 Pa of N2, and are forward ones alone, so less is lost where the products rejoin. Surfaces, chains and routes of several steps aren't counted, and can be far faster. Against 5 measured rates of silanes' and aluminium alkyls' eliminations at high pressure, the rates were off by a mean factor of 18.1 in ωB97M-V, 19.8 in PBE0-D3(BJ) and 86.0 in r²SCAN-D4. As free-energy barriers, in ωB97M-V, 8 differences between them of over 0.2 eV (0.68 on average) were 29% off, and 100% had the right sign. So ωB97M-V missed our pass mark (tenfold, with differences under 50% off and 85% right in sign). No transition metal's rate was checked, nor the slowing at low pressure. These rates aren't in the simulation.", "Ru(acac)2(CO)2": {"fastest_at_400_°C": "Ru(acac)2(CO)2 → Ru(acac)2(CO) + CO", "log10 of a ceiling on the calculated channels' forward rate per second at 200, 300 and 400 °C": {"ωB97M-V": [0.8, 3.8, 5.8], "PBE0-D3(BJ)": [-1.2, 2.2, 4.5], "r²SCAN-D4": [-3.8, 0.0, 2.6], "ωB97M(2)": [-1.1, 2.2, 4.6], "CCSD(T)": [-0.4, 2.8, 5.1]}}, "AlH3(N(CH3)3)": {"fastest_at_400_°C": "AlH3(N(CH3)3) → AlH3 + N(CH3)3", "log10 of a ceiling on the calculated channels' forward rate per second at 200, 300 and 400 °C": {"ωB97M-V": [2.3, 4.2, 5.3], "PBE0-D3(BJ)": [2.3, 4.2, 5.3], "r²SCAN-D4": [2.0, 4.1, 5.2], "ωB97M(2)": [2.2, 4.2, 5.3], "CCSD(T)": [2.1, 4.1, 5.3]}}}}, "simulated_growth": {"about": "Simulated every 25 °C. Growth is the metal's atoms a nm² in the last cycle, and counts from 0.15. It's unlimited, as in chemical vapour deposition, if it's over 30 or if a dose of the precursor by itself still deposits over a quarter as much after 200 to 1,900 s of it, on the shared steps, which lack any traps or routes that this cycle's add. That deposit may then still be changing, by tenfold or more. What one reactant deposits otherwise is named at about that share, and etching is a net loss of the metal. Such rates assume an endless supply of gas. Self-limited growth needn't be saturated, since the cycle may clear the residues that stop a reactant by itself. A window is where growth is self-limited, the metal's share of the deposit is within 9 at.% of the film's, the precursor doesn't go on depositing with its residues, and no foreign solid is named. One is named only if it's favoured at the end of every dose (in unlimited growth, of the precursor's), among the elements and the incomplete set of compounds, nearly all binary, that were calculated. The face also has to hold over one atom a nm² of each of its foreign elements, even if only in whole ligands, so a solid may be favoured within a window too. Of several, the one that gains most for each of its atoms is named, though another may be more stable. All four functionals put every checked deposition from a halide, a carbonyl or RuO4 too far uphill, by about half of its enthalpy's mean size, so a lack of growth, or etching, may be false even where they agree.", "doubt": "As the precursor lands, a ligand already lets go of much of its hold on the metal, so its binding includes that, and its first barriers aren't those of the whole molecule. Whether a search finds such a form is partly chance, and can make similar precursors' binding differ by over 2 eV. The precursor's carbon has no sink in the model's main runs, so any that stays shuts the face, and limits the growth by assumption. A lack of deposition by the precursor alone, or a window's upper end, is therefore no sign that it's stable. In the other limit, if its carbon can also become graphite with no barrier, which may be too easy, the precursor alone still stops up to 650 °C in rev-vdW-DF2. Other residues, or fragments that don't reach bare C, can still shut the face, so that is no sign of stability either. No calculated solid limits how fast AlH3 can leave, so that volatility is assumed.", "rev-vdW-DF2": {"outcomes": {"50 to 100 °C": "no growth of RuAl, with solid C favoured", "125 °C": "no growth of RuAl, with solid Al2O3 favoured", "150 °C": "no growth of RuAl, with solid Al2O3 favoured; the co-reactant by itself, from the clean face, goes on depositing its own metal", "175 to 375 °C": "the cycles deposit an excess of the co-reactant's metal, with solid Al2O3 favoured; the co-reactant by itself, from the clean face, goes on depositing its own metal", "400 to 475 °C": "the cycles deposit an excess of the co-reactant's metal, off the film's composition, with solid Al2O3 favoured; the co-reactant by itself, from the clean face, goes on depositing its own metal", "500 to 525 °C": "the cycles deposit an excess of the co-reactant's metal, off the film's composition; the co-reactant by itself, from the clean face, goes on depositing its own metal", "550 to 650 °C": "the cycles deposit an excess of the co-reactant's metal, off the film's composition; a dose converts or removes nearly all of the main solid within reach, so the amounts may depend on that assumed depth; the co-reactant by itself, from the clean face, goes on depositing its own metal"}, "°C": [100, 150, 200, 250, 300, 350, 400], "Ru in a cycle": [0, 0, 0, 0, 0, 0.012, 0.2], "Al in a cycle": [0.0057, 0.44, 14, 230, 2600, 21000, 120000], "Ru from the precursor alone, with no sink for its carbon": [0, 0, 0, 0, 0, 0, 0.027], "Ru from the precursor alone, if its residues can form solids, and its carbon graphite, with no barrier": [0, 0, 0, 0, 0, 0, 0.027], "atoms from AlH3(N(CH3)3) alone, in one dose after a long exposure of the clean face": [0.0068, 0.37, 12, 230, 2600, 21000, 120000], "still_changing_in_the_last_cycle": "125 °C", "C left in broken ligands by its first dose": [9.7, 8.9, 4.8, 2.3, 2.1, 1.0, 0.35], "at_150_°C_where_the_cycles_give_no_growth": {"left_on_each_nm2": {"Al*": 7.1, "H*": 5.6, "AlH3*": 5.4, "Ru(CO)2*": 2.8}}}, "r²SCAN+rVV10": {"outcomes": {"50 to 125 °C": "no growth of RuAl, with solid C favoured", "150 to 200 °C": "no growth of RuAl, with solid Al2O3 favoured", "225 °C": "no growth of RuAl, with solid Al2O3 favoured; the co-reactant by itself, from the clean face, goes on depositing its own metal", "250 to 450 °C": "the cycles deposit an excess of the co-reactant's metal, with solid Al2O3 favoured; the co-reactant by itself, from the clean face, goes on depositing its own metal", "475 to 550 °C": "the cycles deposit an excess of the co-reactant's metal, off the film's composition, with solid Al2O3 favoured; the co-reactant by itself, from the clean face, goes on depositing its own metal", "575 °C": "the cycles deposit an excess of the co-reactant's metal, off the film's composition; the co-reactant by itself, from the clean face, goes on depositing its own metal", "600 to 650 °C": "the cycles deposit an excess of the co-reactant's metal, off the film's composition; a dose converts or removes nearly all of the main solid within reach, so the amounts may depend on that assumed depth; the co-reactant by itself, from the clean face, goes on depositing its own metal"}, "°C": [100, 150, 200, 250, 300, 350, 400], "Ru in a cycle": [0, 0, 0, 0, 0, 0, 0.022], "Al in a cycle": [0, 0, 0.036, 1.2, 20, 180, 1600], "Ru from the precursor alone, with no sink for its carbon": [0, 0, 0, 0, 0, 0, 0.014], "Ru from the precursor alone, if its residues can form solids, and its carbon graphite, with no barrier": [0, 0, 0, 0, 0, 0, 0.014], "atoms from AlH3(N(CH3)3) alone, in one dose after a long exposure of the clean face": [0, 0, 0.026, 0.91, 18, 180, 1600], "still_changing_in_the_last_cycle": "225 and 400 °C", "C left in broken ligands by its first dose": [9.0, 7.3, 6.1, 5.8, 1.3, 0.51, 0.15], "at_225_°C_where_the_cycles_give_no_growth": {"left_on_each_nm2": {"AlH3*": 5.4, "Al*": 5.1, "O*": 3.2, "Ru(CO)2*": 1.8}, "most_limiting_step": "The face is still slowly filling with O, of which the doses remove less than they bring."}}, "optB88-vdW": {"outcomes": {"50 to 100 °C": "no growth of RuAl, with solid C favoured", "125 to 150 °C": "no growth of RuAl, with solid Al2O3 favoured", "175 to 375 °C": "the cycles deposit an excess of the co-reactant's metal, with solid Al2O3 favoured; the co-reactant by itself, from the clean face, goes on depositing its own metal", "400 to 475 °C": "the cycles deposit an excess of the co-reactant's metal, off the film's composition, with solid Al2O3 favoured; the co-reactant by itself, from the clean face, goes on depositing its own metal", "500 to 525 °C": "the cycles deposit an excess of the co-reactant's metal, off the film's composition; the co-reactant by itself, from the clean face, goes on depositing its own metal", "550 to 650 °C": "the cycles deposit an excess of the co-reactant's metal, off the film's composition; a dose converts or removes nearly all of the main solid within reach, so the amounts may depend on that assumed depth; the co-reactant by itself, from the clean face, goes on depositing its own metal"}, "°C": [100, 150, 200, 250, 300, 350, 400], "Ru in a cycle": [0, 0, 0, 0, 0, 0.015, 0.24], "Al in a cycle": [0, 0.11, 6.5, 110, 1300, 11000, 66000], "Ru from the precursor alone, with no sink for its carbon": [0, 0, 0, 0, 0, 0, 0.027], "Ru from the precursor alone, if its residues can form solids, and its carbon graphite, with no barrier": [0, 0, 0, 0, 0, 0, 0.027], "atoms from AlH3(N(CH3)3) alone, in one dose after a long exposure of the clean face": [0.008, 0.15, 5.8, 110, 1300, 11000, 66000], "still_changing_in_the_last_cycle": "150 °C", "C left in broken ligands by its first dose": [9.6, 9.4, 7.5, 2.1, 0.04, 0.012, 0], "at_150_°C_where_the_cycles_give_no_growth": {"left_on_each_nm2": {"H*": 11, "AlH3*": 5.4, "Al*": 5.2, "Ru(CO)2*": 3.0}}}, "RPBE": {"outcomes": {"50 to 100 °C": "no growth of RuAl, with solid C favoured", "125 to 150 °C": "no growth of RuAl, with solid Al2O3 favoured", "175 to 350 °C": "the cycles deposit an excess of the co-reactant's metal, with solid Al2O3 favoured; the co-reactant by itself, from the clean face, goes on depositing its own metal", "375 to 475 °C": "the cycles deposit an excess of the co-reactant's metal; the co-reactant by itself, from the clean face, goes on depositing its own metal", "500 to 650 °C": "the cycles deposit an excess of the co-reactant's metal, off the film's composition; the co-reactant by itself, from the clean face, goes on depositing its own metal"}, "°C": [100, 150, 200, 250, 300, 350, 400], "Ru in a cycle": [0, 0, 0, 0, 0, 0, 0], "Al in a cycle": [0.005, 0.11, 6.7, 120, 1400, 10000, 51000], "Ru from the precursor alone, with no sink for its carbon": [0, 0, 0, 0, 0, 0, 0], "Ru from the precursor alone, if its residues can form solids, and its carbon graphite, with no barrier": [0, 0, 0, 0, 0, 0, 0], "atoms from AlH3(N(CH3)3) alone, in one dose after a long exposure of the clean face": [0, 0.15, 6.0, 120, 1400, 10000, 51000], "still_changing_in_the_last_cycle": "150 °C", "C left in broken ligands by its first dose": [9.3, 9.2, 9.2, 8.7, 4.7, 0.44, 0.0089], "at_150_°C_where_the_cycles_give_no_growth": {"left_on_each_nm2": {"AlH3*": 5.4, "H*": 5.1, "Al*": 3.8, "CH3C(CH)O*": 2.5}}}, "rev-vdW-DF2, if every adsorbate crowds every other": {"50 to 75 °C": "no growth of RuAl, with solid C favoured", "100 to 150 °C": "no growth of RuAl, with solid Al2O3 favoured", "175 to 325 °C": "no growth of RuAl, with solid Al2O3 favoured; the co-reactant by itself, from the clean face, goes on depositing its own metal", "350 to 375 °C": "the cycles deposit an excess of the co-reactant's metal, with solid Al2O3 favoured; the co-reactant by itself, from the clean face, goes on depositing its own metal", "400 to 475 °C": "the cycles deposit an excess of the co-reactant's metal, off the film's composition, with solid Al2O3 favoured; the co-reactant by itself, from the clean face, goes on depositing its own metal", "500 to 550 °C": "the cycles deposit an excess of the co-reactant's metal, off the film's composition; the co-reactant by itself, from the clean face, goes on depositing its own metal", "575 to 650 °C": "the cycles deposit an excess of the co-reactant's metal, off the film's composition; a dose converts or removes nearly all of the main solid within reach, so the amounts may depend on that assumed depth; the co-reactant by itself, from the clean face, goes on depositing its own metal"}}, "one_simulated_cycle": {"about": "Cycle 74 of rev-vdW-DF2's simulation at 400 °C, on each nm². Only the largest amounts are given.", "doses": [{"dose": "Ru(acac)2(CO)2", "gases_given_off_less_taken_up": {"Ru(acac)2(CO)2(g)": -0.2, "CH3CCH(g)": 0.17, "CO(g)": 0.17, "H2(g)": 0.1, "C2H2(g)": 0.098, "CH3CCC(CH3)O(g)": 0.071, "CH2CCHCCH(g)": 0.05}, "left_after_its_purge": {"Al*": 8.5, "Ru(CO)2*": 2.5, "Ru(CO)*": 1.5, "O*": 0.46, "Al(acac)*": 0.082}, "change_in_solids": {"Al(s)": -0.4, "RuAl6(s)": 0.043}}, {"dose": "AlH3(N(CH3)3)", "gases_given_off_less_taken_up": {"AlH3(N(CH3)3)(g)": -430000, "N(CH3)3(g)": 430000, "AlH3(g)": 300000, "H2(g)": 190000, "H2O(g)": 0.58, "CO(g)": 0.12, "AlH2(acac)(g)": 0.12}, "left_after_its_purge": {"Al*": 8.6, "Ru(CO)2*": 2.4, "Ru(CO)*": 1.5}, "change_in_solids": {"Al(s)": 120000, "RuAl6(s)": 0.073}}]}, "simulated_window_up_to_400_°C": {"rev-vdW-DF2": "none", "r²SCAN+rVV10": "none", "optB88-vdW": "none", "RPBE": "none", "agreement": "No functional has one.", "rev-vdW-DF2, if every adsorbate crowds every other": "none"}}